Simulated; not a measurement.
{"formula": "CuCrW2O8", "space_group": "C2/c", "property": "Bader charges", "method": {"name": "r²SCAN+U (U = 1 eV on Cr and 3 eV on W), with Bader's analysis of the density", "program": "our DFT code", "known_error": "In our tests on over 100 crystals, our DFT code's and VASP's mean charges of an element differed by 0.01 e in the median, and by about 0.3 e at most, in perchlorates, where our DFT code's match a calculation with all the electrons."}, "notes": ["Sites are numbered by element in the order of the structure's list, and are given only where an element's atoms differ by 0.05 e or more.", "A Bader charge is not an oxidation state: in a salt it's usually smaller, and in an alloy it also counts how the atoms share the space.", "Our own script averages the atoms' charges, and gives any maximum of the density on a bond between two like atoms of a non-metal or metalloid to those atoms.", "The values leave out spin–orbit coupling.", "The remaining notes are on the crystal's structure and ground state.", "r²SCAN binds monovalent Cu in oxides too weakly against divalent Cu and the metal, by about 0.1 eV for each Cu atom in our test against measurement. So it makes Cu₂O unstable against CuO and Cu, though the real one is stable.", "In our tests on oxides, the gap in r²SCAN with a U missed measured ones by 0.5 eV on average, and was about as often too wide as too narrow.", "r²SCAN+U can choose the wrong magnetic order, or give one to a crystal that really has none."], "values": {"mean_charges_e": {"Cu": 1.01, "Cr": 1.95, "W": 3.12, "O": -1.15}, "charges_of_unlike_sites_e": {"O1": -1.11, "O2": -1.12, "O3": -1.21, "O4": -1.16}, "mean_basin_volumes_Å3": {"Cu": 10.0, "Cr": 7.7, "W": 8.9, "O": 11.7}}, "structure": {"cell": {"a": 9.244, "b": 11.368, "c": 4.923, "beta": 90.31}, "sites": [["Cu", "4e", 0, 0.1596, 0.25], ["Cr", "4e", 0, 0.6747, 0.25], ["W", "8f", 0.2489, 0.4106, 0.2572], ["O", "8f", 0.1178, 0.3189, 0.0846], ["O", "8f", 0.1228, 0.1947, 0.6076], ["O", "8f", 0.1354, 0.44, 0.5807], ["O", "8f", 0.145, 0.0486, 0.0563]], "relaxed_in": "r²SCAN+U (U = 1 eV on Cr and 3 eV on W)", "starting_structure": "a calculated one from the Alexandria database"}, "ground_state": {"method": "r²SCAN+U", "program": "our DFT code", "energy_above_hull_meV_per_atom": 28, "magnetic_order": "antiferromagnetic"}, "run_times": {"this_property": ["Our DFT code, r²SCAN+U single point with Bader charges (24 atoms, 168 k-points, spin-polarised): 68 s on 16 vCPUs (AMD EPYC)."]}}